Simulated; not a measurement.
{"formula": "Ba2CeNpO6", "space_group": "Fm-3m", "property": "relaxed structure and formation energy", "method": {"name": "r²SCAN", "program": "dft", "known_error": "On compounds of Pa to Cm in our tests, with or without rVV10, it missed over 50 measured formation enthalpies by 0.07 to 0.08 eV per atom and 147 volumes by 2.2% on average."}, "notes": ["A learned potential took the relaxation's first steps, and DFT finished it. No distortion of lower symmetry was looked for, except any that an order of spins or orbitals brings, so the crystal may be unstable against one.", "In our tests the cohesive energies of Th to Cm missed by up to 1 eV per atom.", "The formation energy is relative to bcc Ba, fcc Ce, α-Np and O₂ molecules.", "A partly filled 5f shell has several states in r²SCAN, and a calculation can end in one that is up to 0.1 eV per atom above the lowest, with another gap and another ranking of the magnetic orders.", "The moments on neptunium are the spins alone, without the orbital moment, which opposes the spin and is usually as large or larger. The real moments on neptunium, and their order, may be quite different, or they may vanish.", "Neptunium has no stable isotope, so this crystal is radioactive.", "r²SCAN can choose the wrong magnetic order, or give one to a crystal that really has none."], "structure": {"cell": {"a": 8.876}, "sites": [["Ba", "8c", 0.25, 0.25, 0.25], ["Ce", "4a", 0, 0, 0], ["Np", "4b", 0.5, 0.5, 0.5], ["O", "24e", 0.2515, 0, 0]], "relaxed_in": "r²SCAN", "before_relaxation": {"source": "a guess, made by putting other elements into another crystal's structure, and relaxing or resizing it with learned potentials", "space_group": "Fm-3m", "cell": {"a": 8.859}, "sites": [["Ba", "8c", 0.25, 0.25, 0.25], ["Ce", "4a", 0, 0, 0], ["Np", "4b", 0.5, 0.5, 0.5], ["O", "24e", 0.2573, 0, 0]]}}, "values": {"formation_energy_eV_per_atom": -3.392, "cohesive_energy_eV_per_atom": 6.34, "band_gap_eV": 0.49, "gap_is_direct": true, "least_direct_gap_eV": 0.49, "density_g_per_cm3": 7.1, "volume_Å3_per_atom": 17.48, "magnetic_order": "ferromagnetic", "kind_of_order_is_decided_in_this_method": true, "net_moment_μB_per_formula_unit": 3.0, "dimensions_of_bonding": 3, "is_polar": false, "nearest_neighbours_Å": {"Np–O": 2.21, "Ce–O": 2.23, "Ba–O": 3.14}, "neighbours": {"Ba": "12 O at 3.14 Å [BaO₁₂ cuboctahedron]", "Ce": "6 O at 2.23 Å [CeO₆ octahedron]", "Np": "6 O at 2.21 Å [NpO₆ octahedron]", "O": "1 Np at 2.21 Å, 1 Ce at 2.23 Å and 4 Ba at 3.14 Å"}, "shortest_distances_of_other_pairs_Å": {"Ba–Ce": 3.84, "Ba–Np": 3.84}}, "notes_on_the_results": {"notes": ["Through its 12 O, Ba shares faces with 6 Ba, 4 Ce and 4 Np, and corners with 12 Ba. Through its 6 O, Ce shares faces with 8 Ba, and corners with 6 Np. Through its 6 O, Np shares faces with 8 Ba, and corners with 6 Ce.", "No energy above the hull was calculated in this method.", "The band gap is direct, at L. Both edges of the gap belong to the majority spin. The conduction bands are as low at X, to within 0.01 eV. r²SCAN puts the filled 5f levels of neptunium too high and the empty ones too low, so the real gap may be much wider than r²SCAN's, as it was by 1.5 to 2 eV in our tests of three dioxides.", "The f electrons can settle in several states here, and a plain start needn't reach the lowest. So after a first relaxation and search of the magnetic orders, the DFT code searched for it, on coarse settings and with no symmetry imposed. The r²SCAN structure and order were then found again, starting from that search's orbitals. A lower state may still exist, as in a larger cell. Each search of the orbitals was also tried with a negligible U, of 10⁻⁶ eV, which can change where it ends. The crystal isn't compared with competing phases, since their orbitals weren't searched in that way. The ground state wasn't run with spin–orbit coupling, since such a run can't be started from chosen orbitals here."]}, "run_times": {"relaxation_and_ground_state": ["The learned potential PET-OMat, first guess at the structure, which DFT may not use (10 atoms): 9 s on 4 vCPUs (Intel Xeon).", "r²SCAN single point, 19 runs: from 16 s (10 atoms, 6×6×6 k-mesh, light settings) to 6.3 min (20 atoms, 64 k-points, spin-polarised, light settings) on 4 vCPUs, summing to 34 min.", "r²SCAN single point, 7 runs (spin-polarised): from 31 s (20 atoms, 108 k-points) to 5.2 min (40 atoms, 64 k-points, light settings) on 16 vCPUs, summing to 12 min.", "r²SCAN single point (20 atoms, 64 k-points, spin-polarised): 87 s on 8 vCPUs (Intel Xeon).", "r²SCAN relaxation, 5 runs (spin-polarised): from 45 s (20 atoms, 108 k-points, 4 steps) to 6.3 min (20 atoms, 108 k-points, 3 steps) on 16 vCPUs, summing to 14 min.", "r²SCAN relaxation, 2 runs (10 atoms, spin-polarised): 97 s (5×5×5 k-mesh, 7 steps) and 16 min (6×6×6 k-mesh, 2 steps) on 4 vCPUs (Intel Xeon).", "r²SCAN search for the lowest filling of the orbitals, 2 runs (20 atoms, 16 k-points, spin-polarised, light settings): 3.7 to 3.8 min each on 8 vCPUs (Intel Xeon).", "r²SCAN search for the lowest filling of the orbitals, 4 runs (spin-polarised, light settings): from 60 s (10 atoms, 16 k-points) to 3.9 min (20 atoms, 8 k-points) on 4 vCPUs (Intel Xeon), summing to 10 min.", "r²SCAN single point with band energies, 3 runs (10 atoms, 6×6×6 k-mesh, spin-polarised): from 4.2 min (bands at 34 k-points) to 7.6 min (bands at 44 k-points) on 4 vCPUs (Intel Xeon), summing to 18 min.", "Together these used 13 vCPU-hours."]}}